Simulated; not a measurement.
{"formula": "CeOs2Si2", "space_group": "I4/mmm", "property": "plasma frequency and Fermi velocity", "method": {"name": "r²SCAN", "program": "The DFT code and BoltzTraP2 26.3.1", "known_error": "In our tests on 28 metals, its plasma frequencies missed the measured ones by 13% in the median and were mostly too high, most of all in the magnets Fe and FeSn, at 1.7 and 2.6 times the measured."}, "notes": ["BoltzTraP2 interpolated the bands from 264 irreducible k-points. The sums over the Fermi surface are at 300 K, without spin–orbit coupling. The plasma frequency is Drude's, unscreened. All electrons are taken to have one mean free path λ, which isn't calculated. Correlations that make electrons heavier are left out.", "These are the figures of the magnetic order that is given, and can change much with that order.", "Where Ce's 4f states lie at the Fermi level, their correlation can make the real velocity and plasma frequency far lower.", "The remaining notes are on the crystal's structure and ground state.", "r²SCAN leaves the 4f electron of trivalent Ce at the Fermi level, which can make an insulator a metal. A partly filled 4f shell has several states in r²SCAN, and a calculation can end in one that is up to 0.1 eV per atom above the lowest.", "r²SCAN can give a metal moments that are too large, or that the real one lacks, and can choose the wrong order."], "values": {"plasma_frequency_eV": 3.28, "rms_fermi_velocity_1e5_m_per_s": 2.9, "resistivity_times_mean_free_path_1e-16_ohm_m2": 16.6, "lowest_plasma_frequency_eV": 2.87, "highest_plasma_frequency_eV": 3.98, "resistivity_times_mean_free_path_along_best_axis_1e-16_ohm_m2": 13.2, "resistivity_times_mean_free_path_along_worst_axis_1e-16_ohm_m2": 19.0, "spin_polarisation_of_current_percent": -51}, "structure": {"cell": {"a": 4.204, "c": 9.755}, "sites": [["Ce", "2a", 0, 0, 0], ["Os", "4d", 0, 0.5, 0.25], ["Si", "4e", 0, 0, 0.367]], "relaxed_in": "r²SCAN", "starting_structure": "a calculated one from the Materials Project"}, "ground_state": {"method": "r²SCAN", "program": "dft", "energy_above_hull_meV_per_atom": 0, "magnetic_order": "ferromagnetic"}, "notes_on_the_results": {"notes": ["The plasma frequency is 2.87 eV in the ab plane and 3.98 along c, with a root mean square of 3.28.", "The resistivity times λ is 19.0 × 10⁻¹⁶ Ω m² in the ab plane and 13.2 along c, with a harmonic mean of 16.6.", "The mean plasma frequency is 1.63 eV for the majority spin and 2.85 eV for the minority spin, which add in squares. In these sums the two spins have 0.60 and 0.24 states per eV and atom, with root-mean-square velocities of 1.71 and 4.70 × 10⁵ m/s. With one relaxation time, the current's spin polarisation is 51%, in favour of the minority spin."]}, "run_times": {"this_property": ["r²SCAN single point with band energies (5 atoms, 1,152 k-points, bands at 89 k-points, spin-polarised): 98 s on 4 vCPUs (AMD EPYC).", "r²SCAN single point with band energies, 2 runs (5 atoms, 1,152 k-points, spin-polarised): 39 s (bands at 320 k-points) and 46 s (bands at 264 k-points) on 16 vCPUs (AMD EPYC).", "BoltzTraP2, band interpolation and Boltzmann transport, 2 runs (5 atoms, 12 bands): 9 s (89 irreducible k-points) and 11 s (264 irreducible k-points) on 4 vCPUs (AMD EPYC).", "Together these used 31 vCPU-minutes."]}}